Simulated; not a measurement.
{"formula": "Sc2In", "space_group": "P6_3/mmc", "property": "phonon-limited electrical resistivity", "method": {"name": "An attempt at harmonic phonons and their coupling to each spin's electrons by linear response in PBEsol, without spin–orbit coupling, and then at the Boltzmann equation with the spins held as they came out, whose result our own script scales to the converged plasma energies", "program": "dft"}, "notes": ["Magnons and disorder of the spins are left out. They add to the resistivity and mix the two spins' currents, the more so the nearer the ordering temperature is, which isn't calculated here.", "These numbers are for spins that are held in order, which can itself make directions differ. If the real crystal orders only below 300 K, or not at all, then at 300 K its current isn't polarised, and any disordered moments may scatter more than the phonons do.", "It's in PBEsol since the DFT code's linear response in r²SCAN doesn't take magnets.", "The remaining notes are on the crystal's structure and ground state.", "r²SCAN can give a metal moments that are too large, or that the real one lacks, and can choose the wrong order."], "caution": "Some of these results are doubtful; see the notes after them.", "structure": {"cell": {"a": 5.034, "c": 6.296}, "sites": [["Sc", "2a", 0, 0, 0], ["Sc", "2c", "1/3", "2/3", 0.25], ["In", "2d", "1/3", "2/3", 0.75]], "relaxed_in": "r²SCAN", "starting_structure": "a calculated one from the Materials Project"}, "values": {"resistivity_300K_microohm_cm": null}, "ground_state": {"method": "r²SCAN", "program": "dft", "energy_above_hull_meV_per_atom": 0, "magnetic_order": "ferromagnetic", "kind_of_order_is_decided_in_this_method": false}, "notes_on_the_results": {"notes": ["No value is given. PBEsol loses or turns 54% of its moments, so the response would be of another state than the ground state's. Either state may be the real one.", "Its moments change by 100% with the smearing and k-points of the linear response, so they are too fragile for it. The run's numbers follow all the same. They may be far off.", "The DFT code relaxed the crystal again in PBEsol, starting from the ground state's magnetic order, where its volume is 3.2% smaller. The moments within its atoms' spheres are 56% below the ground state's, and its net moment is 0.46 μB per formula unit, against the ground state's 0.94. Linear response gave its harmonic phonons and their coupling to each spin's electrons, on a mesh that stands for a supercell 12 Å wide.", "With the spins held as they came out, the Boltzmann equation gives a perfect crystal 65.6 μΩ cm from phonons at 300 K, as the inverse of its mean conductivity. It is 106 in the plane of a and b, and 37.3 along c. The mean free path, weighted by the current, is 2.46 nm. That is so short that a real crystal's resistivity would begin to saturate.", "Carriers, in PBEsol: those of each spin have a plasma energy of 2.03 eV and 0.80 states per eV per atom, with λ = 0.38 and λ_tr = 0.50. λ_tr counts each collision by how much it turns the current.", "The two spins conduct alike along every direction, so the current isn't polarised.", "By Drude's formula, the resistivity is scaled from the plasma energies on the Fermi surface's mesh to the converged ones. On half as many points along each axis of that mesh, it differs by up to 3%. For any spin that carries much of the current, the full mesh's density of states is within 3% of the converged one. The phonons' own mesh wasn't refined. At q = (0.5, 0, 0) and q = (0.5, 0, 0.5) in the reciprocal axes of the cell that is given, where a distortion would double the primitive cell, the phonons are merely interpolated, so an instability there could be missed.", "The remaining notes are on the crystal's structure and ground state.", "The magnetic order is undecided, since the lowest states are too close to rank with confidence."], "on_the_method": {"known_error": "It leaves out magnons and disorder of the spins, and in our tests it gave 0.24 to 0.79 times the measured resistivities of seven magnets that are ordered at 300 K, and Fe's current a polarisation of 21%, against 77% measured in a film (arXiv:2412.20531). Those runs had passed the checks that this one failed."}}, "run_times": {"this_property": ["PBEsol single point, 2 runs (6 atoms, spin-polarised): 8 s (100 k-points) and 14 s (800 k-points) on 4 vCPUs (AMD EPYC).", "PBEsol relaxation (6 atoms, 384 k-points, spin-polarised, 5 steps): 21 s on 4 vCPUs (AMD EPYC).", "PBEsol DFPT electron–phonon coupling with its ground state and Boltzmann resistivity (6 atoms, 486 k-points, 18-point q-mesh, 9,216-point fine k- and q-mesh, spin-polarised): 18 min on 60 vCPUs (Intel Xeon).", "Together these used 18 vCPU-hours."]}}